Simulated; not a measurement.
{"formula": "ScNbO4", "space_group": "P2/c", "property": "phonon spectrum", "method": {"name": "harmonic phonons by finite displacements in r²SCAN", "program": "The DFT code for the forces and phonopy 4.13 for the interpolation, with our own scripts for the force constants and sums", "known_error": "In our tests of r²SCAN on insulators without moments, the highest optical frequency at Γ, without any longitudinal shift, was typically 1.3% from the measured one (91 crystals) and the entropy at 298 K 1.2% (62), with nine in ten within about 6 and 4%, but one soft polar mode was 30% too low."}, "notes": ["The force constants are from frozen waves at 10 distinct wavevectors, on a superlattice that is at least 13 Å across.", "The LO–TO splitting is from Born charges and ε∞ found by perturbation theory with r²SCAN.", "The optical frequencies at Γ are without the shift of the longitudinal modes.", "The sums over the modes are given whether or not the crystal survives to each temperature, and leave out anharmonicity and thermal expansion.", "An instability between the calculated wavevectors could be missed, as could a weak one to a uniform strain.", "The Debye temperature is that of a Debye spectrum with the same mean frequency, and can lie far from the usual one, which rests on the sound waves.", "The dispersion's lines are in the reciprocal axes of the conventional cell, and run from Γ up to the wave that doubles the primitive cell. A point with * is interpolated, which is least sure for the lowest branches, and can make a real mode imaginary. At ζ = 0 the longitudinal modes have their shift for that direction.", "Wavevectors q are in the reciprocal axes of the conventional cell.", "The remaining notes are on the crystal's structure and ground state.", "In a wide-gap oxide of Ti, V, Nb, Ta, Mo or W, the gap in r²SCAN is typically 0 to 15% below the measured edge of absorption, by our tests."], "values": {"has_imaginary_modes": false, "highest_frequency_cm-1": 850, "optical_frequencies_at_gamma_cm-1": [140, 149, 164, 182, 203, 229, 241, 243, 243, 278, 281, 293, 300, 303, 330, 360, 361, 379, 400, 409, 415, 443, 469, 488, 505, 532, 595, 600, 612, 617, 655, 761, 821], "highest_longitudinal_frequency_at_gamma_cm-1": 850, "frequencies_at_zone_boundary_cm-1": {"q = (0, 1/2, 0)": [60, 93, 126, 142, 157, 194, 195, 211, 215, 242, 261, 262, 274, 283, 284, 294, 332, 346, 371, 379, 379, 384, 419, 443, 451, 475, 488, 523, 526, 597, 614, 651, 662, 688, 816, 821], "q = (1/2, 1/2, 0)": [89, 107, 140, 157, 177, 180, 206, 214, 228, 245, 250, 258, 269, 283, 289, 304, 318, 319, 354, 379, 388, 404, 422, 424, 435, 461, 467, 507, 581, 589, 597, 610, 655, 750, 806, 819], "q = (1/2, 0, 0)": [106, 111, 126, 148, 179, 189, 215, 216, 230, 249, 254, 255, 261, 267, 280, 308, 311, 322, 342, 347, 370, 435, 440, 444, 444, 463, 479, 501, 540, 568, 601, 616, 659, 777, 815, 844], "q = (1/2, 0, 1/2)": [106, 106, 114, 114, 181, 181, 192, 192, 242, 242, 260, 260, 278, 278, 293, 293, 338, 338, 345, 345, 395, 395, 429, 429, 454, 454, 511, 511, 534, 534, 596, 596, 735, 735, 799, 799], "q = (0, 0, 1/2)": [110, 110, 123, 123, 172, 172, 205, 205, 218, 218, 245, 245, 294, 294, 317, 317, 325, 325, 356, 356, 387, 387, 413, 413, 449, 449, 507, 507, 567, 567, 613, 613, 753, 753, 792, 792], "q = (0, 1/2, 1/2)": [116, 116, 150, 150, 196, 196, 213, 213, 238, 238, 248, 248, 280, 280, 291, 291, 340, 340, 348, 348, 401, 401, 421, 421, 474, 474, 494, 494, 540, 540, 605, 605, 738, 738, 803, 803], "q = (1/2, 1/2, 1/2)": [127, 127, 140, 140, 166, 166, 174, 174, 227, 227, 271, 271, 276, 276, 281, 281, 360, 360, 373, 373, 386, 386, 423, 423, 472, 472, 483, 483, 540, 540, 612, 612, 719, 719, 791, 791]}, "dispersion_cm-1": {"(ζ, 0, 0)": {"ζ = 0": [0, 0, 0, 140, 149, 177, 182, 203, 238, 241, 243, 268, 278, 282, 293, 300, 303, 330, 361, 379, 400, 407, 409, 415, 469, 472, 505, 529, 532, 595, 612, 617, 655, 761, 821, 842], "ζ = 1/4*": [61, 68, 128, 143, 146, 179, 192, 217, 228, 243, 246, 266, 275, 280, 288, 292, 304, 333, 351, 375, 377, 412, 422, 424, 474, 476, 502, 504, 531, 573, 611, 634, 644, 767, 817, 842], "ζ = 1/2": [106, 111, 126, 148, 179, 189, 215, 216, 230, 249, 254, 255, 261, 267, 280, 308, 311, 322, 342, 347, 370, 435, 440, 444, 444, 463, 479, 501, 540, 568, 601, 616, 659, 777, 815, 844]}, "(0, ζ, 0)": {"ζ = 0": [0, 0, 0, 140, 149, 164, 182, 203, 229, 243, 243, 251, 278, 281, 293, 300, 329, 355, 360, 361, 379, 400, 415, 443, 469, 488, 499, 505, 577, 600, 612, 617, 655, 698, 818, 821], "ζ = 1/4*": [32, 59, 98, 136, 165, 175, 180, 201, 237, 237, 255, 266, 275, 280, 281, 309, 311, 360, 364, 370, 377, 394, 417, 442, 462, 483, 488, 518, 548, 597, 613, 641, 653, 695, 817, 822], "ζ = 1/2": [60, 93, 126, 142, 157, 194, 195, 211, 215, 242, 261, 262, 274, 283, 284, 294, 332, 346, 371, 379, 379, 384, 419, 443, 451, 475, 488, 523, 526, 597, 614, 651, 662, 688, 816, 821]}, "(0, 0, ζ)": {"ζ = 0": [0, 0, 0, 140, 149, 174, 182, 203, 231, 241, 243, 251, 278, 293, 300, 303, 330, 344, 361, 379, 390, 400, 409, 415, 463, 469, 505, 532, 572, 595, 612, 617, 655, 761, 800, 821], "ζ = 1/4*": [60, 70, 120, 160, 160, 170, 178, 195, 211, 220, 238, 268, 276, 288, 313, 315, 339, 340, 357, 359, 389, 393, 406, 414, 457, 471, 506, 509, 567, 577, 615, 616, 699, 774, 786, 810], "ζ = 1/2": [110, 110, 123, 123, 172, 172, 205, 205, 218, 218, 245, 245, 294, 294, 317, 317, 325, 325, 356, 356, 387, 387, 413, 413, 449, 449, 507, 507, 567, 567, 613, 613, 753, 753, 792, 792]}}, "density_of_states": {"bin_width_cm-1": 50, "percent_of_modes": [0, 3, 7, 9, 10, 12, 9, 9, 8, 8, 5, 4, 5, 2, 2, 3, 4]}, "mean_frequency_cm-1": 380, "mean_frequency_by_element_cm-1": {"Sc": 266, "Nb": 251, "O": 440}, "debye_temperature_of_the_mean_frequency_K": 728, "widest_gap_cm-1": 0, "zero_point_energy_meV_per_atom": 70.6, "vibrational_free_energy_meV_per_atom": {"50 K": 71, "100 K": 70, "200 K": 62, "298 K": 48, "600 K": -31, "1000 K": -190}, "vibrational_entropy_J_per_K_mol_atoms": {"50 K": 0.7, "100 K": 3.3, "200 K": 10.6, "298 K": 17.2, "600 K": 32.0, "1000 K": 44.1}, "isochoric_heat_capacity_J_per_K_mol_atoms": {"50 K": 1.8, "100 K": 6.6, "200 K": 14.5, "298 K": 18.6, "600 K": 23.0, "1000 K": 24.2}, "isochoric_specific_heat_at_298_K_J_per_g_K": 0.554, "mean_on_site_force_constant_N_per_m": {"Sc": 224, "Nb": 498, "O": 216}, "rms_displacement_along_one_axis_at_298_K_Å": {"Sc": 0.071, "Nb": 0.062, "O": 0.078}, "rms_displacement_along_one_axis_at_0_K_Å": {"Sc": 0.042, "Nb": 0.032, "O": 0.055}, "rms_displacement_by_axis_at_298_K_Å": {"Sc": {"a": 0.069, "b": 0.075, "c": 0.07}, "Nb": {"a": 0.064, "b": 0.062, "c": 0.06}, "O": {"a": 0.078, "b": 0.079, "c": 0.078}}}, "structure": {"cell": {"a": 4.822, "b": 5.688, "c": 5.092, "beta": 91.07}, "sites": [["Sc", "2e", 0, 0.1824, 0.25], ["Nb", "2f", 0.5, 0.6839, 0.25], ["O", "4g", 0.2361, 0.1144, 0.5927], ["O", "4g", 0.2815, 0.3938, 0.0622]], "relaxed_in": "r²SCAN", "starting_structure": "a calculated one from the Materials Project"}, "ground_state": {"method": "r²SCAN", "program": "dft", "energy_above_hull_meV_per_atom": 0, "magnetic_order": "none"}, "notes_on_the_results": {"notes": ["The zone's boundary is listed only where a wave doubles the cell. The softest mode there has 56% of its kinetic energy on Nb, 28% on Sc and 15% on O.", "The spectrum has no gap wider than 6 cm⁻¹."]}, "run_times": {"this_property": ["r²SCAN single point, 21 runs (12 atoms, 96 k-points): 7 to 32 s each on 4 vCPUs, summing to 6.4 min.", "r²SCAN single point, 101 runs: from 9 s (24 atoms, 48 k-points) to 41 s (48 atoms, 24 k-points) on 16 vCPUs, summing to 31 min.", "r²SCAN DFPT permittivity and Born charges with their ground state (12 atoms, 72 k-points, 288-point k-mesh for the field's response in a reduced basis): 62 s on 16 vCPUs (AMD EPYC).", "phonopy, phonon spectrum and thermal properties from given force constants (12 atoms): 10 s on 4 vCPUs (Intel Xeon).", "phonopy, phonon density of states from given force constants (12 atoms): 4 s on 4 vCPUs (Intel Xeon).", "phonopy, phonon dispersion from given force constants (12 atoms): 3 s on 4 vCPUs (Intel Xeon).", "Together these used 9.0 vCPU-hours."]}}